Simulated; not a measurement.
{"formula": "Na2PuZr2Te6", "space_group": "C2/m", "property": "magnetic ground state among collinear orders", "method": {"name": "r²SCAN+rVV10", "program": "dft", "known_error": "On compounds of Ce, Yb and the actinides in our tests, it told rightly whether a magnet has a net moment or is an antiferromagnet in 29 of 41, and gave moments to 30 of 43 that have no magnetic order."}, "notes": ["The moments are spins alone, and a site's is that within a sphere whose radius is about 0.4 of its atom's shortest bond.", "A label such as Te1 counts that element's sites, in the structure's order.", "The values with spin–orbit coupling rest on a further run, with no atom moved and the spins started along c. All the others leave it out. A small change in an actinide's spin doesn't show that the coupling matters little.", "A partly filled 5f shell has several states in r²SCAN, and a calculation can end in one that is up to 0.1 eV per atom above the lowest, with another gap and another ranking of the magnetic orders. In our tests, r²SCAN's volumes for metals with moments on plutonium ran from 6% too small to 10% too large.", "The moments on plutonium are the spins alone, without the orbital moment, which opposes the spin and is usually as large or larger. The real moments on plutonium, and their order, may be quite different, and in many such metals they vanish. With five 5f electrons plutonium's real moment is about 1 μB at most, and with six it is zero, so a larger spin here doesn't mean a larger real moment.", "DFT can miss strong correlation in the 5f bands of plutonium, so the real states at the Fermi level may be quite different.", "r²SCAN+rVV10 can give a metal moments that are too large, or that the real one lacks, and can choose the wrong order."], "caution": "Some of these results are doubtful; see the notes after them.", "structure": {"cell": {"a": 7.242, "b": 12.792, "c": 7.853, "beta": 107.79}, "sites": [["Na", "4g", 0, 0.1573, 0], ["Pu", "2c", 0, 0, 0.5], ["Zr", "4h", 0, 0.332, 0.5], ["Te", "4i", 0.2818, 0, 0.2681], ["Te", "8j", 0.2515, 0.1757, 0.733]], "relaxed_in": "r²SCAN+rVV10", "starting_structure": "a calculated one from the Alexandria database"}, "values": {"magnetic_order": "antiferromagnetic", "kind_of_order_is_decided_in_this_method": false, "net_moment_μB_per_formula_unit": 0.0, "site_moments_μB": {"Pu": [5.1, -5.1], "Zr": [0.22, -0.22], "Te1": [0.03, -0.03], "Te2": [0.03, -0.03]}, "with_spin_orbit": {"sizes_of_spin_moments_μB": {"Pu": 4.86, "Zr": 0.25}}, "without_it_on_the_same_k_points": {"sizes_of_spin_moments_μB": {"Pu": 5.09, "Zr": 0.23}}, "list_of_orders": [{"order": "the ground state's order (spins opposed in none of the Pu–Pu pairs at 7.24 Å, none at 7.35 Å and all at 7.85 Å)", "energy_meV_per_magnetic_atom": -0.1}, {"order": "parallel spins", "energy_meV_per_magnetic_atom": 0}, {"order": "spins opposed in all of the Pu–Pu pairs at 7.24 Å, half at 7.35 Å and all at 7.85 Å", "energy_meV_per_magnetic_atom": 28}, {"order": "spins opposed in all of the Pu–Pu pairs at 7.24 Å, half at 7.35 Å and none at 7.85 Å", "energy_meV_per_magnetic_atom": 30}]}, "ground_state": {"method": "r²SCAN+rVV10", "program": "dft", "energy_above_hull_meV_per_atom": 31}, "notes_on_the_results": {"notes": ["By their coarse meshes of k-points, the list's energies can be several meV off.", "The magnetic order is undecided, since the lowest states are too close to rank with confidence. One of them has a net moment of 6.0 μB per formula unit, and the values are for another. Spins are parallel out to 7.35 Å, and opposed in all of the Pu–Pu pairs at 7.85 Å and in all at 8.91 Å. The spins form alternating (001) layers, 7.5 Å apart. With its spins parallel, the net moment is 5.99 μB per formula unit, which counts the spin outside the spheres too.", "This is the lowest state found from seven collinear starts. The list's distances and energies, per Pu, are from rougher runs with fewer k-points, on the structure relaxed from parallel spins. With the full k-points, and relaxed only where that promised a gain, this state lies 2.5 meV per Pu below parallel spins. Relaxing this order promised next to no gain, so its structure is the one to which the parallel start relaxed. The list leaves out further states, from +37 up."]}}